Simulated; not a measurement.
{"formula": "TiNb5Sb2", "space_group": "P-4m2", "property": "plasma frequency and Fermi velocity", "method": {"name": "r²SCAN", "program": "The DFT code and BoltzTraP2 26.3.1", "known_error": "In our tests on 28 metals, its plasma frequencies missed the measured ones by 13% in the median and were mostly too high, most of all in the magnets Fe and FeSn, at 1.7 and 2.6 times the measured."}, "notes": ["BoltzTraP2 interpolated the bands from 356 irreducible k-points. The sums over the Fermi surface are at 300 K, without spin–orbit coupling. The plasma frequency is Drude's, unscreened. All electrons are taken to have one mean free path λ, which isn't calculated. Correlations that make electrons heavier are left out."], "structure": {"cell": {"a": 5.278, "c": 5.249}, "sites": [["Ti", "1a", 0, 0, 0], ["Nb", "1d", 0, 0, 0.5], ["Nb", "4k", 0.2497, 0.5, 0.2543], ["Sb", "2g", 0, 0.5, 0.7569]], "relaxed_in": "r²SCAN", "starting_structure": "a calculated one from the Open Quantum Materials Database"}, "values": {"plasma_frequency_eV": 2.78, "rms_fermi_velocity_1e5_m_per_s": 2.33, "resistivity_times_mean_free_path_1e-16_ohm_m2": 16.7, "lowest_plasma_frequency_eV": 2.67, "highest_plasma_frequency_eV": 2.98, "resistivity_times_mean_free_path_along_best_axis_1e-16_ohm_m2": 14.8, "resistivity_times_mean_free_path_along_worst_axis_1e-16_ohm_m2": 17.9}, "ground_state": {"method": "r²SCAN", "program": "dft", "energy_above_hull_meV_per_atom": 12, "magnetic_order": "none"}, "notes_on_the_results": {"notes": ["The plasma frequency is 2.67 eV in the ab plane and 2.98 along c, with a root mean square of 2.78. On their own k-mesh, these sums have 1.00 states per eV and atom at the Fermi level.", "The resistivity times λ is 17.9 × 10⁻¹⁶ Ω m² in the ab plane and 14.8 along c, with a harmonic mean of 16.7."]}, "run_times": {"this_property": ["r²SCAN single point with band energies, 2 runs (8 atoms, 320 k-points): 19 s (bands at 60 k-points) and 29 s (bands at 144 k-points) on 4 vCPUs (AMD EPYC).", "r²SCAN single point with band energies, 3 runs (8 atoms, 320 k-points): from 12 s (bands at 356 k-points) to 19 s (bands at 320 k-points) on 16 vCPUs (AMD EPYC), summing to 50 s.", "BoltzTraP2, band interpolation and Boltzmann transport, 3 runs (8 atoms, 10 bands): from 2 s (144 irreducible k-points) to 3 s (356 irreducible k-points) on 4 vCPUs (AMD EPYC), summing to 8 s.", "Together these used 17 vCPU-minutes."]}}